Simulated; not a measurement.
{"formula": "NbS2", "space_group": "P1", "property": "magnetic ground state among collinear orders", "method": {"name": "r²SCAN+rVV10", "program": "dft", "known_error": "On metals with no moment on V to Ni or in an f shell in our tests, it told rightly whether a magnet has a net moment or is an antiferromagnet in 4 of 7, gave moments to 7 of 18 that have no magnetic order, and made weak magnets' moments several times too large. Its competing phases and elements may have used any of our builds. Put on one zero, their energies agreed within 0.13 meV per atom in nine of ten, but about one magnetic run in fifty ended in another state."}, "notes": ["The moments are spins alone, and a site's is that within a sphere whose radius is about 0.4 of its atom's shortest bond.", "A label such as Nb3 counts that element's sites, in the structure's order.", "r²SCAN+rVV10 can give a metal moments that are too large, or that the real one lacks, and can choose the wrong order."], "caution": "Some of these results are doubtful; see the notes after them.", "structure": {"cell": {"a": 3.362, "b": 3.36, "c": 18.369, "alpha": 84.68, "beta": 89.92, "gamma": 60.01}, "sites": [["Nb", "1a", 0, 0, 0], ["Nb", "1a", 0.2126, 0.5554, 0.6661], ["Nb", "1a", 0.446, 0.1077, 0.332], ["S", "1a", 0.519, -0.0554, 0.5823], ["S", "1a", 0.306, 0.3895, 0.9159], ["S", "1a", 0.9067, 0.1658, 0.7502], ["S", "1a", 1.0831, 0.8322, 0.2472], ["S", "1a", 1.1386, 0.7183, 0.417], ["S", "1a", 0.6937, 0.6108, 0.0839]], "relaxed_in": "r²SCAN+rVV10", "starting_structure": "a calculated one from the Materials Project"}, "values": {"magnetic_order": "antiferromagnetic", "kind_of_order_is_decided_in_this_method": true, "net_moment_μB_per_formula_unit": 0.0, "site_moments_μB": {"Nb3": [0.41, -0.41, 0.15, -0.15]}, "list_of_orders": [{"order": "the ground state's order (spins opposed in 1/3 of the Nb3–Nb3 pairs at 3.36 Å and all at 18.36 Å)", "energy_meV_per_magnetic_atom": -15.8}, {"order": "spins opposed in 1/3 of the Nb3–Nb3 pairs at 3.36 Å and none at 18.36 Å", "energy_meV_per_magnetic_atom": -15.8}, {"order": "spins opposed in 1/3 of the Nb3–Nb3 pairs at 3.36 Å and half at 18.36 Å", "energy_meV_per_magnetic_atom": -15.8}, {"order": "spins opposed in none of the Nb3–Nb3 pairs at 3.36 Å and all at 18.36 Å", "energy_meV_per_magnetic_atom": 0.0}, {"order": "parallel spins (0.4 μB on Nb)", "energy_meV_per_magnetic_atom": 0}]}, "ground_state": {"method": "r²SCAN+rVV10", "program": "dft", "energy_above_hull_meV_per_atom": 32}, "notes_on_the_results": {"notes": ["By their coarse meshes of k-points, the list's energies can be several meV off.", "The crystal's relaxation moved far from the starting structure.", "The crystal's structure is within 0.1 Å of space group R3m.", "The crystal lies 32 meV per atom above another structure of this formula, one from the Materials Project in space group P6_3/mmc.", "Spins are parallel out to 3.36 Å, and opposed in all of the Nb3–Nb3 pairs at 5.82 Å and in 2/3 at 6.72 Å. That leaves out the Nb atoms with smaller moments. The spins form alternating (101) layers, 5.7 Å apart.", "This is the lowest state found from 16 collinear starts. The list's distances and energies, per magnetic atom, are from rougher runs with fewer k-points, on the structure relaxed from parallel spins. With the two compared states relaxed and with the full k-points, this state lies 12.0 meV per magnetic atom below parallel spins. The list leaves out the state without moments, which lies at +55. The atoms that count as magnetic here are 1/6 of the Nb."]}}